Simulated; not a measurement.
{"formula": "TaW", "space_group": "Fd-3m", "property": "phonon spectrum", "method": {"name": "harmonic phonons by finite displacements in r²SCAN", "program": "The DFT code for the forces and phonopy 4.13 for the interpolation, with our own scripts for the force constants and sums", "known_error": "In our tests on crystals that r²SCAN makes metals without moments, the entropy at 298 K was typically 2% from the measured one and at worst 13% too low (13 crystals), the highest optical frequency at Γ, without any longitudinal shift, typically 4% and at worst 14% (14), and the zone's boundary wasn't tested."}, "notes": ["The force constants are from frozen waves at 6 distinct wavevectors, on a superlattice that is at least 12 Å across.", "The electrons are smeared by 0.15 eV, which weakens any anomaly that comes from the Fermi surface.", "The sums over the modes are given whether or not the crystal survives to each temperature, and leave out anharmonicity, thermal expansion and the electrons' part.", "The k-points can move a metal's low modes far: in our tests a denser mesh raised one by half in one metal, and made a large imaginary one real in another.", "An instability that the Fermi surface causes between the calculated wavevectors could be missed, as could a weak one to a uniform strain.", "The Debye temperature is that of a Debye spectrum with the same mean frequency, and can lie far from the usual one, which rests on the sound waves.", "The dispersion's lines are in the reciprocal axes of the conventional cell, and run from Γ up to the wave that doubles the primitive cell. A point with * is interpolated, which is least sure for the lowest branches, and can make a real mode imaginary.", "The values leave out spin–orbit coupling."], "structure": {"origin_choice": 2, "cell": {"a": 6.449}, "sites": [["Ta", "8a", 0.125, 0.125, 0.125], ["W", "8b", 0.375, 0.375, 0.375]], "relaxed_in": "r²SCAN", "starting_structure": "an ordered model of a disordered alloy, made by putting other elements into a structure from the Materials Project or the Crystallography Open Database and relaxing it with the learned potential PET-OMat"}, "values": {"has_imaginary_modes": false, "highest_frequency_cm-1": 198, "optical_frequencies_at_gamma_cm-1": [165, 165, 165, 170, 170, 170, 198, 198, 198], "frequencies_at_zone_boundary_cm-1": {"L": [112, 112, 118, 118, 141, 145, 158, 174, 174, 179, 191, 191], "X": [117, 117, 119, 119, 140, 140, 161, 161, 186, 186, 197, 197]}, "dispersion_cm-1": {"(ζ, 0, 0)": {"ζ = 0": [0, 0, 0, 165, 165, 165, 170, 170, 170, 198, 198, 198], "ζ = 1/4*": [24, 24, 59, 155, 155, 158, 163, 177, 177, 191, 195, 195], "ζ = 1/2": [52, 52, 117, 145, 145, 149, 154, 172, 172, 183, 194, 194], "ζ = 3/4*": [84, 84, 140, 140, 150, 150, 155, 156, 165, 185, 196, 196], "ζ = 1": [117, 117, 119, 119, 140, 140, 161, 161, 186, 186, 197, 197]}, "(ζ, ζ, 0)": {"ζ = 0": [0, 0, 0, 165, 165, 165, 170, 170, 170, 198, 198, 198], "ζ = 1/4*": [38, 44, 80, 149, 149, 156, 161, 174, 179, 190, 194, 195], "ζ = 1/2": [85, 94, 138, 140, 143, 144, 149, 159, 172, 193, 195, 197], "ζ = 3/4*": [122, 125, 125, 128, 134, 138, 148, 162, 177, 185, 190, 198], "ζ = 1": [117, 117, 119, 119, 140, 140, 161, 161, 186, 186, 197, 197]}, "(ζ, ζ, ζ)": {"ζ = 0": [0, 0, 0, 165, 165, 165, 170, 170, 170, 198, 198, 198], "ζ = 1/8*": [24, 24, 49, 154, 158, 158, 171, 171, 178, 193, 196, 196], "ζ = 1/4*": [54, 54, 95, 143, 149, 149, 170, 170, 170, 194, 194, 195], "ζ = 3/8*": [86, 86, 133, 136, 136, 139, 155, 172, 172, 192, 192, 192], "ζ = 1/2": [112, 112, 118, 118, 141, 145, 158, 174, 174, 179, 191, 191]}}, "density_of_states": {"bin_width_cm-1": 10, "percent_of_modes": [0, 0, 0, 0, 1, 1, 1, 2, 2, 3, 4, 4, 5, 10, 15, 12, 8, 6, 6, 19]}, "mean_frequency_cm-1": 150, "mean_frequency_by_element_cm-1": {"Ta": 152, "W": 147}, "debye_temperature_of_the_mean_frequency_K": 287, "widest_gap_cm-1": 0, "zero_point_energy_meV_per_atom": 27.8, "vibrational_free_energy_meV_per_atom": {"50 K": 27, "100 K": 24, "200 K": 4, "298 K": -26, "600 K": -164, "1000 K": -407}, "vibrational_entropy_J_per_K_mol_atoms": {"50 K": 2.8, "100 K": 11.3, "200 K": 25.3, "298 K": 34.6, "600 K": 51.6, "1000 K": 64.3}, "isochoric_heat_capacity_J_per_K_mol_atoms": {"50 K": 7.1, "100 K": 17.1, "200 K": 22.6, "298 K": 23.8, "600 K": 24.7, "1000 K": 24.8}, "isochoric_specific_heat_at_298_K_J_per_g_K": 0.131, "mean_on_site_force_constant_N_per_m": {"Ta": 263, "W": 247}, "rms_displacement_along_one_axis_at_298_K_Å": {"Ta": 0.054, "W": 0.054}, "rms_displacement_along_one_axis_at_0_K_Å": {"Ta": 0.026, "W": 0.026}}, "ground_state": {"method": "r²SCAN", "program": "dft", "energy_above_hull_meV_per_atom": 39, "magnetic_order": "none"}, "notes_on_the_results": {"notes": ["The zone's boundary is listed only where a wave doubles the cell. The softest mode there has 83% of its kinetic energy on Ta and 17% on W, and moves the atoms mostly across the wavevector. Ta moves furthest.", "The spectrum has no gap wider than 6 cm⁻¹.", "The remaining notes are on the crystal's structure and ground state.", "The crystal lies 39 meV per atom above another structure of this formula, one from OQMD in space group Imma."]}, "run_times": {"this_property": ["r²SCAN single point (4 atoms, 3,456 k-points): 8 s on 4 vCPUs (AMD EPYC).", "r²SCAN single point, 9 runs: from 20 s (4 atoms, 3,456 k-points) to 2.1 min (16 atoms, 864 k-points) on 16 vCPUs (AMD EPYC), summing to 10 min.", "phonopy, phonon spectrum and thermal properties from given force constants (4 atoms): 2 s on 4 vCPUs (AMD EPYC).", "phonopy, phonon density of states from given force constants (4 atoms): 2 s on 4 vCPUs (AMD EPYC).", "phonopy, phonon dispersion from given force constants (4 atoms): 2 s on 4 vCPUs (AMD EPYC).", "Together these used 2.8 vCPU-hours."]}}